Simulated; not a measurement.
{"material": "PbZr₀.₇₅Ti₀.₂₅O₃/KTa₀.₂₅Sb₀.₇₅O₃ on PbZr₀.₇₅Ti₀.₂₅O₃(001)", "family": "junctions of perovskite oxides", "design": {"substrate": "PbZr0.75Ti0.25O3", "face": "001", "first": "PbZr0.75Ti0.25O3", "second": "KTa0.25Sb0.75O3"}, "junction": "PbZr₀.₇₅Ti₀.₂₅O₃/KTa₀.₂₅Sb₀.₇₅O₃ on PbZr₀.₇₅Ti₀.₂₅O₃(001)", "structure": "perovskite", "substrate": "PbZr₀.₇₅Ti₀.₂₅O₃", "face": "(001)", "method": {"program": "dft", "version": "0.2.0 for most permittivities and relaxations of superlattices", "settings": "PAW at 520 eV. Each layer is relaxed in r²SCAN as a strained bulk crystal. Its band edges are those of a dielectric-dependent hybrid, which is PBE0 with its share of exact exchange set once to the inverse of the layer's electronic permittivity in r²SCAN. r²SCAN adds the shifts from a finer k-mesh and from spin–orbit coupling. The potentials at the atoms of an r²SCAN superlattice line up the two layers, whose middles are held while the interfaces relax, and the barriers are the mean of its two interfaces'."}, "check_against_measurements": {"summary": "The barrier for holes was compared with five measured junctions (Schafranek et al., 2011; Treske et al., 2015; Baniecki et al., 2017; Kim et al., 2019; Hoffmann et al., 2026), which are too few for a verdict. Two of the five are photoemission values that their authors think 0.3 and 0.4 eV too small, and two more junctions were left out since laboratories disagree. Its mean error was 0.58 eV in a value, more than the measured values' mean size of 0.34 eV, and 0.43 eV in a change between two junctions, which beats predicting no change (0.73 eV) only through one of the five. Two barriers calculated as 1.1 eV were measured as 0.16 and 0.30 eV, and one calculated as −0.54 eV as 0.15 eV. HSE06, which hadn't been chosen beforehand, did better on the same five, with 0.37 eV in a value and 0.16 eV in a change. The barrier for electrons did worse than predicting no change, with a mean error of 1.2 eV on six junctions, whose values were derived from valence offsets and gaps, or from tunnelling fits that their authors call underestimates (Kim et al., 2017 and 2019; Cho et al., 2021). Alloys and the gaps are unchecked.", "properties": {"barrier for holes": {"bar": "missed, with too few cases, an error in a change of 0.43 eV, against a bar of 0.35 and 0.73 for predicting no change, and an error in a value of 0.58 eV, against a bar of 0.17", "least_change_taken_as_resolved": "0.75 eV"}}, "failed": {"barrier for electrons": "an error in a change of 0.83 eV, against a bar of 0.13 and 0.27 for predicting no change"}}, "warnings": "An alloy is one small ordered cell, the interfaces are undoped, and the atoms don't vibrate. Whether a layer could be grown, or would relax its strain, separate or take another structure, is untested. Each bulk layer keeps a centre of inversion, so a ferroelectric is calculated unpolarised. The superlattice's free planes can polarise. In five junctions with a titanate, barring their moves in the plane changed the r²SCAN line-up by up to 0.05 eV. Relaxed in the DFT code's r²SCAN, eleven alloys' lattice constants lay from 0.1% below to 0.8% above the interpolated ones, so an alloy's strains can be out by that much. Two B cations in equal amounts are in rock-salt order, whose gap may be far from a random alloy's. The layers share an AO plane at one interface and a BO₂ plane at the other, and the barriers are the mean of the two. Those planes leave no charge even where the cations' valences differ, so any electron gas is left out.", "definitions": "The barrier for electrons is the second layer's conduction edge less the first's, and that for holes is the first's valence edge less the second's. Of the four methods, the last is the result, and the only one that the check against measurements speaks of. The substrate only sets the lattice in the plane. Strain is positive under tension, against a lattice that in an alloy is interpolated linearly between calculated ones.", "barriers_from_the_first_layer_into_the_second_eV": {"r²SCAN": {"electrons": -2.18, "holes": 0.632}, "HSE06": {"electrons": -2.487, "holes": 1.038}, "dielectric-dependent hybrid": {"electrons": -2.266, "holes": 1.293}, "that hybrid with spin–orbit coupling": {"electrons": -2.222, "holes": 1.287}}, "calculated_alignment": "staggered (type II)", "layers": [{"material": "PbZr₀.₇₅Ti₀.₂₅O₃", "is_an_ordered_model_of_an_alloy": true, "strains_along_the_cell_vectors_in_the_plane_percent": [0.0, 0.0], "principal_strains_in_the_plane_percent": [0.0, 0.0], "strain_along_the_growth_percent": 0.23, "mean_bonds_A": {"Zr–O": 2.101, "Ti–O": 1.994}, "mean_B_O_B_angles_degrees": {"in the plane": 160.5, "across the plane": 161.9}, "electronic_permittivity_r2scan": 6.32, "share_of_exact_exchange": 0.158, "orbitals_of_the_edges_r2scan": {"valence": {"O 2p": 0.767, "Pb 6s": 0.226}, "conduction": {"O 2p": 0.013, "Zr 4d": 0.233, "Ti 3d": 0.727, "Pb 6p": 0.024}}, "gap_eV": {"r²SCAN": 2.419, "HSE06": 3.269, "dielectric-dependent hybrid": 3.263, "that hybrid with spin–orbit coupling": 3.235}, "structure_before_relaxing_A": {"symbols": ["O", "O", "O", "O", "O", "O", "O", "O", "O", "O", "O", "O", "Zr", "Zr", "Zr", "Ti", "Pb", "Pb", "Pb", "Pb"], "cell": [[5.775, 0.0, 0.0], [0.0, 5.775, 0.0], [0.0, 0.0, 8.168]], "positions": [[1.299375, 1.588125, -0.204177], [4.186875, 1.299375, 0.204177], [1.588125, 4.475625, -0.204177], [4.475625, 4.186875, 0.204177], [0.288782, 0.0, 2.042], [2.598718, 2.8875, 2.042], [1.299375, 1.588125, 4.288177], [4.186875, 1.299375, 3.879823], [1.588125, 4.475625, 4.288177], [4.475625, 4.186875, 3.879823], [-0.288782, 0.0, 6.126], [3.176282, 2.8875, 6.126], [0.0, 0.0, 0.0], [2.8875, 2.8875, 0.0], [0.0, 0.0, 4.084], [2.8875, 2.8875, 4.084], [2.8875, 0.0, 2.042], [0.0, 2.8875, 2.042], [2.8875, 0.0, 6.126], [0.0, 2.8875, 6.126]]}, "structure_after_relaxing_A": {"symbols": ["O", "O", "O", "O", "O", "O", "O", "O", "O", "O", "O", "O", "Zr", "Zr", "Zr", "Ti", "Pb", "Pb", "Pb", "Pb"], "cell": [[5.775, 0.0, 0.0], [0.0, 5.775, 0.0], [0.006526, -0.019123, 8.187009]], "positions": [[1.166386, 1.711078, 7.952534], [4.046068, 1.162891, 0.232959], [1.735459, 4.592986, 7.95405], [4.61514, 4.044799, 0.234475], [0.345241, 0.01532, 2.052531], [2.582128, 2.911952, 2.118204], [1.443813, 1.527055, 4.320635], [4.238984, 1.432073, 3.866061], [1.542543, 4.323803, 4.320948], [4.337713, 4.228822, 3.866375], [5.436286, -0.034443, 6.134478], [3.199398, 2.843924, 6.068805], [-0.0, 0.0, -0.0], [2.8875, 2.8875, -0.0], [0.003263, -0.009562, 4.093505], [2.890763, 2.877938, 4.093505], [2.890772, -0.054831, 2.111279], [-0.008391, 2.853151, 2.113804], [2.890754, 0.035708, 6.07573], [0.014917, 2.902726, 6.073205]]}}, {"material": "KTa₀.₂₅Sb₀.₇₅O₃", "is_an_ordered_model_of_an_alloy": true, "strains_along_the_cell_vectors_in_the_plane_percent": [2.83, 2.83], "principal_strains_in_the_plane_percent": [2.83, 2.83], "strain_along_the_growth_percent": -1.06, "mean_bonds_A": {"Ta–O": 2.013, "Sb–O": 2.017}, "mean_B_O_B_angles_degrees": {"in the plane": 180.0, "across the plane": 179.9}, "electronic_permittivity_r2scan": 4.48, "share_of_exact_exchange": 0.223, "orbitals_of_the_edges_r2scan": {"valence": {"O 2p": 1.0}, "conduction": {"O 2s": 0.191, "O 2p": 0.251, "Ta 6s": 0.037, "Sb 5s": 0.496, "K 4s": 0.015}}, "gap_eV": {"r²SCAN": 0.871, "HSE06": 1.82, "dielectric-dependent hybrid": 2.291, "that hybrid with spin–orbit coupling": 2.3}, "structure_before_relaxing_A": {"symbols": ["O", "O", "O", "O", "O", "O", "O", "O", "O", "O", "O", "O", "Ta", "Sb", "Sb", "Sb", "K", "K", "K", "K"], "cell": [[5.775, 0.0, 0.0], [0.0, 5.775, 0.0], [0.0, 0.0, 7.81007]], "positions": [[1.299375, 1.588125, -0.195257], [4.186875, 1.299375, 0.195257], [1.588125, 4.475625, -0.195257], [4.475625, 4.186875, 0.195257], [0.288742, 0.0, 1.952518], [2.598758, 2.8875, 1.952518], [1.299375, 1.588125, 4.100292], [4.186875, 1.299375, 3.709778], [1.588125, 4.475625, 4.100292], [4.475625, 4.186875, 3.709778], [-0.288742, 0.0, 5.857553], [3.176242, 2.8875, 5.857553], [0.0, 0.0, 0.0], [2.8875, 2.8875, 0.0], [0.0, 0.0, 3.905035], [2.8875, 2.8875, 3.905035], [2.8875, 0.0, 1.952518], [0.0, 2.8875, 1.952518], [2.8875, 0.0, 5.857553], [0.0, 2.8875, 5.857553]]}, "structure_after_relaxing_A": {"symbols": ["O", "O", "O", "O", "O", "O", "O", "O", "O", "O", "O", "O", "Ta", "Sb", "Sb", "Sb", "K", "K", "K", "K"], "cell": [[5.775, 0.0, 0.0], [0.0, 5.775, 0.0], [-2e-06, -1.2e-05, 7.858048]], "positions": [[1.439279, 1.439176, 7.857889], [4.335736, 1.439351, 0.000591], [1.439262, 4.335637, 7.857457], [4.335719, 4.335812, 0.00016], [0.000531, -0.000334, 1.968884], [2.886422, 2.888097, 1.966402], [1.444872, 1.444902, 3.929363], [4.329938, 1.445014, 3.9281], [1.44506, 4.329974, 3.929948], [4.330126, 4.330086, 3.928685], [5.774467, 0.000322, 5.889165], [2.888577, 2.886891, 5.891646], [0.0, 0.0, 0.0], [2.8875, 2.8875, 0.0], [-1e-06, -6e-06, 3.929024], [2.887499, 2.887494, 3.929024], [2.887442, 4.5e-05, 1.975427], [-0.000192, 2.887572, 1.975406], [2.887556, -5.7e-05, 5.882621], [0.00019, 2.887417, 5.882642]]}}], "superlattice": {"thicknesses_A": {"KTa₀.₂₅Sb₀.₇₅O₃": 21.6, "PbZr₀.₇₅Ti₀.₂₅O₃": 26.6}, "atoms_held": [1, 3, 6, 8, 11, 14, 17, 20, 23, 26, 29, 31, 34, 36, 39, 42, 45, 48, 51, 53, 56, 59, 63, 66, 70, 73, 76, 79, 82, 85, 89, 92, 95, 98, 102, 105, 108, 111, 115, 118], "structure_before_relaxing_A": {"symbols": ["O", "O", "O", "O", "O", "O", "O", "O", "O", "O", "O", "O", "O", "O", "O", "O", "O", "O", "O", "O", "O", "O", "O", "O", "O", "O", "O", "O", "O", "O", "O", "O", "O", "Ta", "Ta", "Ta", "Sb", "Sb", "Sb", "Sb", "Sb", "Sb", "Sb", "Sb", "K", "K", "K", "K", "K", "K", "K", "K", "K", "K", "K", "O", "O", "O", "O", "O", "O", "O", "O", "O", "O", "O", "O", "O", "O", "O", "O", "O", "O", "O", "O", "O", "O", "O", "O", "O", "O", "O", "O", "O", "O", "O", "O", "O", "O", "O", "O", "O", "O", "O", "Zr", "Zr", "Zr", "Zr", "Zr", "Zr", "Zr", "Zr", "Zr", "Zr", "Ti", "Ti", "Ti", "Pb", "Pb", "Pb", "Pb", "Pb", "Pb", "Pb", "Pb", "Pb", "Pb", "Pb", "Pb", "Pb"], "cell": [[5.775, 0.0, 0.0], [0.0, 5.775, 0.0], [0.021204, -0.062183, 48.217411]], "positions": [[1.460485, 1.377005, 48.217252], [1.439279, 1.439176, 7.857889], [1.439277, 1.439164, 15.715937], [4.335734, 1.439339, 7.858639], [4.335732, 1.439327, 15.716687], [1.460468, 4.273466, 48.21682], [1.439262, 4.335637, 7.857457], [1.43926, 4.335625, 15.715505], [4.335717, 4.3358, 7.858208], [4.335715, 4.335788, 15.716256], [5.775531, -0.000334, 1.968884], [5.775529, -0.000346, 9.826932], [5.775527, -0.000358, 17.68498], [2.886422, 2.888097, 1.966402], [2.88642, 2.888085, 9.82445], [2.886418, 2.888073, 17.682498], [1.444872, 1.444902, 3.929363], [1.44487, 1.44489, 11.787411], [1.444868, 1.444878, 19.645459], [4.329938, 1.445014, 3.9281], [4.329936, 1.445002, 11.786148], [4.329934, 1.44499, 19.644196], [1.44506, 4.329974, 3.929948], [1.445058, 4.329962, 11.787996], [1.445056, 4.32995, 19.646044], [4.330126, 4.330086, 3.928685], [4.330124, 4.330074, 11.786733], [4.330122, 4.330062, 19.644781], [5.774467, 0.000322, 5.889165], [5.774465, 0.00031, 13.747213], [2.888577, 2.886891, 5.891646], [2.888575, 2.886879, 13.749694], [2.888573, 2.886867, 21.607742], [-0.0, -0.0, -0.0], [5.774998, -1.2e-05, 7.858048], [5.774996, -2.4e-05, 15.716096], [2.887498, 2.887488, 7.858048], [2.887496, 2.887476, 15.716096], [5.774999, -6e-06, 3.929024], [5.774997, -1.8e-05, 11.787072], [5.774995, -3e-05, 19.64512], [2.887499, 2.887494, 3.929024], [2.887497, 2.887482, 11.787072], [2.887495, 2.88747, 19.64512], [2.887442, 4.5e-05, 1.975427], [2.88744, 3.3e-05, 9.833475], [2.887438, 2.1e-05, 17.691523], [5.774808, 2.887572, 1.975406], [5.774806, 2.88756, 9.833454], [5.774804, 2.887548, 17.691502], [2.887556, -5.7e-05, 5.882621], [2.887554, -6.9e-05, 13.740669], [5.77519, 2.887417, 5.882642], [5.775188, 2.887405, 13.74069], [5.775186, 2.887393, 21.598738], [1.161486, 1.725387, 23.421909], [1.168012, 1.706264, 31.608918], [1.174538, 1.687141, 39.795927], [4.047694, 1.158077, 23.889343], [4.05422, 1.138954, 32.076352], [4.060746, 1.119831, 40.263361], [4.046068, 1.162891, 0.232959], [1.730559, 4.607295, 23.423425], [1.737085, 4.588172, 31.610434], [1.743611, 4.569049, 39.797443], [4.616766, 4.039985, 23.890859], [4.623292, 4.020862, 32.077868], [4.629818, 4.001739, 40.264877], [4.61514, 4.044799, 0.234475], [0.346867, 0.010506, 25.708915], [0.353393, -0.008617, 33.895924], [0.359919, -0.02774, 42.082933], [2.583754, 2.907138, 25.774588], [2.59028, 2.888015, 33.961597], [2.596806, 2.868892, 42.148606], [1.445439, 1.522241, 27.977019], [1.451965, 1.503118, 36.164028], [1.458491, 1.483995, 44.351037], [4.24061, 1.427259, 27.522445], [4.247136, 1.408136, 35.709454], [4.253662, 1.389013, 43.896463], [1.544169, 4.318989, 27.977332], [1.550695, 4.299866, 36.164341], [1.557221, 4.280743, 44.35135], [4.339339, 4.224008, 27.522759], [4.345865, 4.204885, 35.709768], [4.352391, 4.185762, 43.896777], [5.431386, -0.020134, 21.603853], [5.437912, 5.735743, 29.790862], [5.444438, 5.71662, 37.977871], [5.450964, 5.697497, 46.16488], [3.201024, 2.83911, 29.725189], [3.20755, 2.819987, 37.912198], [3.214076, 2.800864, 46.099207], [5.776626, -0.004814, 23.656384], [5.783152, -0.023937, 31.843393], [5.789678, -0.04306, 40.030402], [2.889126, 2.882686, 23.656384], [2.895652, 2.863563, 31.843393], [2.902178, 2.84444, 40.030402], [2.8875, 2.8875, -0.0], [5.779889, -0.014376, 27.749889], [5.786415, -0.033499, 35.936898], [5.792941, -0.052622, 44.123907], [2.892389, 2.873124, 27.749889], [2.898915, 2.854001, 35.936898], [2.905441, 2.834878, 44.123907], [2.892398, 5.715355, 25.767663], [2.898924, 5.696232, 33.954672], [2.90545, 5.677109, 42.141681], [5.768235, 2.848337, 25.770188], [5.774761, 2.829214, 33.957197], [5.781287, 2.810091, 42.144206], [2.885854, 0.050017, 21.545105], [2.89238, 0.030894, 29.732114], [2.898906, 0.011771, 37.919123], [2.905432, -0.007352, 46.106132], [0.016543, 2.897912, 29.729589], [0.023069, 2.878789, 37.916598], [0.029595, 2.859666, 46.103607]]}, "structure_after_relaxing_A": {"symbols": ["O", "O", "O", "O", "O", "O", "O", "O", "O", "O", "O", "O", "O", "O", "O", "O", "O", "O", "O", "O", "O", "O", "O", "O", "O", "O", "O", "O", "O", "O", "O", "O", "O", "Ta", "Ta", "Ta", "Sb", "Sb", "Sb", "Sb", "Sb", "Sb", "Sb", "Sb", "K", "K", "K", "K", "K", "K", "K", "K", "K", "K", "K", "O", "O", "O", "O", "O", "O", "O", "O", "O", "O", "O", "O", "O", "O", "O", "O", "O", "O", "O", "O", "O", "O", "O", "O", "O", "O", "O", "O", "O", "O", "O", "O", "O", "O", "O", "O", "O", "O", "O", "Zr", "Zr", "Zr", "Zr", "Zr", "Zr", "Zr", "Zr", "Zr", "Zr", "Ti", "Ti", "Ti", "Pb", "Pb", "Pb", "Pb", "Pb", "Pb", "Pb", "Pb", "Pb", "Pb", "Pb", "Pb", "Pb"], "cell": [[5.775, 0.0, 0.0], [0.0, 5.775, 0.0], [0.021204, -0.062183, 48.217411]], "positions": [[1.446278, 1.287204, 48.024079], [1.439279, 1.439176, 7.857889], [1.44032, 1.441786, 15.700293], [4.335734, 1.439339, 7.858639], [4.337695, 1.441859, 15.711659], [1.409127, 4.27441, 48.086003], [1.439262, 4.335637, 7.857457], [1.44086, 4.337165, 15.703965], [4.335717, 4.3358, 7.858208], [4.337672, 4.336643, 15.715076], [5.80477, 0.005633, 1.967873], [5.775529, -0.000346, 9.826932], [5.795494, 0.010945, 17.664573], [2.85567, 2.873936, 2.011824], [2.88642, 2.888085, 9.82445], [2.865235, 2.884659, 17.662341], [1.436322, 1.436295, 3.954426], [1.44487, 1.44489, 11.787411], [1.473361, 1.42958, 19.660947], [4.334546, 1.436942, 3.931516], [4.329936, 1.445002, 11.786148], [4.340752, 1.454944, 19.604014], [1.436216, 4.334455, 3.948225], [1.445058, 4.329962, 11.787996], [1.466968, 4.351915, 19.640841], [4.333278, 4.33576, 3.922121], [4.330124, 4.330074, 11.786733], [4.313985, 4.359057, 19.591475], [5.767697, -0.002818, 5.904348], [5.774465, 0.00031, 13.747213], [2.896087, 2.888901, 5.896363], [2.888575, 2.886879, 13.749694], [2.931702, 2.974221, 21.546506], [-0.020554, 0.029435, 0.000264], [5.774998, -1.2e-05, 7.858048], [5.77981, 0.00274, 15.70076], [2.887498, 2.887488, 7.858048], [2.890036, 2.88869, 15.702999], [5.774973, -0.000853, 3.94103], [5.774997, -1.8e-05, 11.787072], [5.770178, 0.004621, 19.61002], [2.881686, 2.8853, 3.942433], [2.887497, 2.887482, 11.787072], [2.897572, 2.880434, 19.614827], [2.882817, 0.010132, 1.990475], [2.88744, 3.3e-05, 9.833475], [2.887053, 0.001751, 17.658929], [5.762657, 2.893734, 1.995253], [5.774806, 2.88756, 9.833454], [5.781224, 2.892582, 17.667157], [2.888149, -0.001327, 5.885826], [2.887554, -6.9e-05, 13.740669], [5.771969, 2.887146, 5.885886], [5.775188, 2.887405, 13.74069], [5.764519, 2.886253, 21.594434], [1.162738, 1.725585, 23.670828], [1.168012, 1.706264, 31.608918], [1.221434, 1.631789, 39.833775], [4.062778, 1.173583, 23.622138], [4.05422, 1.138954, 32.076352], [4.055345, 1.100002, 40.207334], [4.352128, 1.350193, -0.066099], [1.73206, 4.618334, 23.560079], [1.737085, 4.588172, 31.610434], [1.702802, 4.518075, 39.763536], [4.511843, 4.139665, 23.868686], [4.623292, 4.020862, 32.077868], [4.660274, 3.956487, 40.182575], [4.422001, 4.294689, -0.065755], [0.153072, 0.156737, 25.703625], [0.353393, -0.008617, 33.895924], [0.206643, -0.253279, 42.09528], [2.644493, 2.99902, 25.77514], [2.59028, 2.888015, 33.961597], [2.754149, 2.719238, 42.149925], [1.423896, 1.591001, 27.902567], [1.451965, 1.503118, 36.164028], [1.547254, 1.358091, 44.251655], [4.271968, 1.533721, 27.616548], [4.247136, 1.408136, 35.709454], [4.258646, 1.292866, 43.998175], [1.515848, 4.379196, 27.898994], [1.550695, 4.299866, 36.164341], [1.522064, 4.174863, 44.256183], [4.238319, 4.346271, 27.601205], [4.345865, 4.204885, 35.709768], [4.399351, 4.087785, 44.047888], [5.764087, -0.0277, 21.532989], [5.514253, 5.918781, 29.782231], [5.444438, 5.71662, 37.977871], [5.694327, 5.582951, 46.202575], [3.102411, 2.988982, 29.722799], [3.20755, 2.819987, 37.912198], [3.098951, 2.686894, 46.081394], [5.777364, -0.023232, 23.650508], [5.783152, -0.023937, 31.843393], [5.786721, -0.020035, 40.018768], [2.891665, 2.818505, 23.68431], [2.895652, 2.863563, 31.843393], [2.908386, 2.882571, 39.991085], [2.859357, 2.947163, -0.026253], [5.767105, -0.091806, 27.745695], [5.786415, -0.033499, 35.936898], [5.804761, 0.016182, 44.137157], [2.939954, 2.775732, 27.779755], [2.898915, 2.854001, 35.936898], [2.862464, 2.940682, 44.11284], [2.928797, 5.447983, 25.724935], [2.898924, 5.696232, 33.954672], [2.921344, 6.037093, 42.181949], [5.949176, 2.668021, 25.737146], [5.774761, 2.829214, 33.957197], [5.71729, 3.053825, 42.142355], [2.846625, -0.116295, 21.658156], [2.883327, -0.243185, 29.668255], [2.898906, 0.011771, 37.919123], [2.870035, 0.265181, 46.104565], [0.072391, 2.687486, 29.706347], [0.023069, 2.878789, 37.916598], [-0.139633, 3.067436, 46.15907]]}}, "run_times": ["r²SCAN relaxation of a strained layer in the DFT code, 4 runs (20 atoms): 26 to 58 s each on 16 vCPUs (AMD EPYC, Intel Xeon).", "r²SCAN bands and permittivity of a strained layer in the DFT code, 2 runs (20 atoms): 95 to 164 s each on 16 vCPUs (AMD EPYC, Intel Xeon).", "r²SCAN, HSE06, dielectric-dependent hybrid and spin–orbit levels of a strained layer in the DFT code, 2 runs (20 atoms): 273 to 391 s each on 16 vCPUs (AMD EPYC, Intel Xeon).", "r²SCAN relaxation of the superlattice (120 atoms): 587 s on 16 vCPUs (Intel Xeon)."]}